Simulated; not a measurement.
{"material": "CaGaGe", "space_group": "P6_3/mmc (194)", "method": "Plane-wave PAW DFT in our DFT code, on a perfect, fully ordered crystal, which may really be disordered, or stable only at another pressure or temperature. The main method, r²SCAN, relaxed it at 0 K within its space group, and searched its primitive cell for a lower electronic or magnetic state. Its Fermi surface is in r²SCAN, PBEsol, LAK (the meta-GGA of Lebeda, Aschebrock and Kümmel), HSE06 and r²SCAN with spin–orbit coupling, all from that structure and any moments, with no further search. Spin–orbit coupling is left out unless it's named. The interpolated bands were cut into sheets at a row of energies, for a thermal mean at 295 K, and Chambers's formula was summed over the electrons' semiclassical orbits on them, without magnetic breakdown. Except in any section on phonons, the scattering isn't calculated. Every state is assumed to have either the same mean free path λ or the same relaxation time, whose size then cancels from the weak-field Hall coefficient. In r²SCAN with spin–orbit coupling the sheets are the program's coarser ones, since the run with the usual ones failed. The Hall tensors for assumed scattering in r²SCAN with spin–orbit coupling, at 295 K, and any bands' parts of them, come instead from further runs, in which our own code summed the weak-field limit of Chambers's formula over the sheets' triangles, with no orbits. Those sheets were cut at the usual accuracy.", "definitions": "The Hall tensor R is that of E = (R B) × J, and is negative for electrons. Its mean is a third of its trace. The Hall density is 1/|eR|, from that mean, and counts the carriers only for a single round pocket. ρλ is the resistivity times an equal path, and its mean is that of the mean conductivity. The Hall mobility is the size of the mean R over the mean resistivity, so in an anisotropic metal it mixes directions. It's left out where the anisotropy is extreme, or puts it above the mobility for every choice of axes. The ballistic conductance is per area of the named plane. x lies along a, y in the plane of a and b, and z at right angles to both.", "tests": "Our tests, as shares of a Hall tensor's largest component (or of 0.5e-10 m³/C, if that is more), for assumed scattering: in the main method, finer meshes and sheets moved about 4,000 metals' tensors at 0 K by a median 0.3%, about one in 100 by over 10%, and the worst by 56%. Our own sum over the triangles stands in for the orbits where the usual sheets failed, where ρλ differs over tenfold between directions, or where the tensors at 0 and 295 K lie very far apart. In PBEsol, VASP with BoltzTraP2 repeated 131 cells of up to 8 atoms within a median 2.5% for equal paths and 5% for equal times, though a tenth were over about 20% off, and the worst 73%. The finer settings moved the mean transverse magnetoresistance at 100 T nm by a median 0.3% of itself and up to 20%, where it's over 0.001%. HSE06's k-mesh is twice as coarse as the others', and neither it nor the phonons' meshes were tested.", "lab_check": "Our Hall coefficients missed their lab check, which was fixed beforehand for equal paths. In 15 nonmagnetic compounds at room temperature, two of them silicides and none an aluminide, the main method's differed from the measured ones by a median 59%, with one sign wrong, and 5 of 14 elements' signs were wrong too. For equal times the compounds' differed by 57%, with no sign wrong. With the phonons' own scattering they differed by 39%, with no sign wrong, in the 14 that gave a value. Most of the measurements are of films or were read off figures, and three doubtful ones were left out. Other studies of three of our worst misses, which we looked for only afterwards, differ from those used by up to tenfold and lie nearer to ours, so these figures may overstate our errors up to twofold.", "series": ["Crystals in P6_3/mmc with 4 Ga, 4 Ge and 2+2 X in the primitive cell: Hall coefficients"], "doubts": ["Some of these results are doubtful; see the notes after them."], "with_the_phonons'_scattering": "Its phonons weren't calculated, so its stability is unchecked too.", "Hall_coefficient_at_295_K_for_assumed_scattering_1e-10_m3_C": {"r²SCAN": {"equal_mean_free_paths": {"field along a": -14.3, "field along c": 19.4, "mean": -3.05}, "equal_relaxation_times": {"field along a": 0.684, "field along c": 19.5, "mean": 6.95}}, "PBEsol": {"equal_mean_free_paths": {"field along a": -11.8, "field along c": -3.09, "mean": -8.89}, "equal_relaxation_times": {"field along a": 0.687, "field along c": 1.32, "mean": 0.897}}, "LAK": {"equal_mean_free_paths": {"field along a": -18.6, "field along c": 16.6, "mean": -6.86}, "equal_relaxation_times": {"field along a": 3.48, "field along c": 23.7, "mean": 10.2}}, "HSE06": {"equal_mean_free_paths": {"field along a": -18.7, "field along c": 8.34, "mean": -9.66}, "equal_relaxation_times": {"field along a": 2.0, "field along c": 19.6, "mean": 7.88}}, "r²SCAN with spin–orbit coupling": {"equal_mean_free_paths": {"field along a": -14.3, "field along c": 19.7, "mean": -2.98}, "equal_relaxation_times": {"field along a": 0.412, "field along c": 19.6, "mean": 6.79}}}, "its_mean_for_equal_paths": {"sign": "All 5 methods with a value have it negative, though they share that assumption.", "range_across_methods_1e-10_m3_C": 6.68, "as_percent_of_their_mean_size": 110.0, "equal_times_give_the_opposite_sign_in": ["r²SCAN", "PBEsol", "LAK", "HSE06", "r²SCAN with spin–orbit coupling"]}, "by_band_in_r²SCAN_for_equal_paths": {"about": "The bands near the Fermi level, upwards in energy, but for those with next to no part. Two that a screw axis sticks together on a face of the zone count as one.", "bands": [{"percent_of_the_conductivity": 37.7, "part_of_the_mean_Hall_coefficient_1e-10_m3_C": 9.84}, {"percent_of_the_conductivity": 62.3, "part_of_the_mean_Hall_coefficient_1e-10_m3_C": -12.9}]}, "magnetoresistance": {"about": "The rise of the resistivity in a field, in % and to no finer than 0.001, for equal paths. It depends only on the field times the path. A mean is over fields and currents along x, y and z. These values have no lab check.", "transverse_mean": {"r²SCAN": {"100 T nm": 1.1, "1000 T nm": 45.0}, "PBEsol": {"100 T nm": 1.6, "1000 T nm": 54.0}, "LAK": {"100 T nm": 1.2, "1000 T nm": 50.0}, "HSE06": {"100 T nm": 1.2, "1000 T nm": 51.0}, "r²SCAN with spin–orbit coupling": {"100 T nm": 1.9, "1000 T nm": 42.0}}, "longitudinal_mean": {"r²SCAN": {"100 T nm": 0.36, "1000 T nm": 12.0}, "PBEsol": {"100 T nm": 0.57, "1000 T nm": 13.0}, "LAK": {"100 T nm": 0.4, "1000 T nm": 12.0}, "HSE06": {"100 T nm": 0.4, "1000 T nm": 11.0}, "r²SCAN with spin–orbit coupling": {"100 T nm": 0.37, "1000 T nm": 10.0}}, "in_r²SCAN_at_100_T_nm": {"field along x": {"current along x": 0.53, "current along y": 1.4, "current along z": 0.75}, "field along y": {"current along x": 1.4, "current along y": 0.54, "current along z": 0.75}, "field along z": {"current along x": 1.2, "current along y": 1.2, "current along z": 0.026}}}, "Fermi_surface": {"r²SCAN": {"rho_lambda_1e-16_ohm_m2": {"along a": 65.6, "along c": 27.1, "mean": 44.5}, "mean_speed_1e5_m_s": 4.7, "ballistic_conductance_1e15_S_m2": {"(0001)": 0.223, "(10-10)": 0.129, "(11-20)": 0.125, "(10-11)": 0.137}}, "PBEsol": {"rho_lambda_1e-16_ohm_m2": {"along a": 48.9, "along c": 25.1, "mean": 37.2}, "mean_speed_1e5_m_s": 4.48, "ballistic_conductance_1e15_S_m2": {"(0001)": 0.248, "(10-10)": 0.165, "(11-20)": 0.163, "(10-11)": 0.173}}, "LAK": {"rho_lambda_1e-16_ohm_m2": {"along a": 71.7, "along c": 29.8, "mean": 48.8}, "mean_speed_1e5_m_s": 4.61, "ballistic_conductance_1e15_S_m2": {"(0001)": 0.203, "(10-10)": 0.118, "(11-20)": 0.113, "(10-11)": 0.125}}, "HSE06": {"rho_lambda_1e-16_ohm_m2": {"along a": 70.0, "along c": 29.6, "mean": 48.1}, "mean_speed_1e5_m_s": 5.24, "ballistic_conductance_1e15_S_m2": {"(0001)": 0.205, "(10-10)": 0.12, "(11-20)": 0.116, "(10-11)": 0.127}}, "r²SCAN with spin–orbit coupling": {"rho_lambda_1e-16_ohm_m2": {"along a": 65.4, "along c": 27.3, "mean": 44.7}, "mean_speed_1e5_m_s": 4.68, "ballistic_conductance_1e15_S_m2": {"(0001)": 0.221, "(10-10)": 0.129, "(11-20)": 0.125, "(10-11)": 0.137}}}, "at_0_K": {"Hall_coefficient_1e-10_m3_C": {"r²SCAN": {"equal_mean_free_paths": {"field along a": -14.9, "field along c": 29.4, "mean": -0.162}, "equal_relaxation_times": {"field along a": 0.174, "field along c": 21.2, "mean": 7.17}}, "LAK": {"equal_mean_free_paths": {"field along a": -19.6, "field along c": 26.5, "mean": -4.24}, "equal_relaxation_times": {"field along a": 2.79, "field along c": 25.4, "mean": 10.3}}, "HSE06": {"equal_mean_free_paths": {"field along a": -20.4, "field along c": 14.9, "mean": -8.64}, "equal_relaxation_times": {"field along a": 1.6, "field along c": 20.9, "mean": 8.03}}, "r²SCAN with spin–orbit coupling": {"equal_mean_free_paths": {"field along a": -15.0, "field along c": 29.6, "mean": -0.143}, "equal_relaxation_times": {"field along a": -0.054, "field along c": 21.2, "mean": 7.03}}}, "largest_change_of_a_component_with_finer_meshes_and_sheets_in_r²SCAN": {"equal_mean_free_paths": {"1e-10_m3_C": 0.019, "percent_of_the_largest_component": 0.1}, "equal_relaxation_times": {"1e-10_m3_C": 0.055, "percent_of_the_largest_component": 0.3}}}, "copper_calculated_likewise": {"Hall_coefficient_at_295_K_1e-10_m3_C": {"with_the_phonons'_scattering": {"r²SCAN": -0.399, "PBEsol": -0.389, "RPBE": -0.477}, "equal_mean_free_paths": {"r²SCAN": -0.357, "PBEsol": -0.358, "LAK": -0.35, "HSE06": -0.375}, "equal_relaxation_times": {"r²SCAN": -0.452, "PBEsol": -0.453, "LAK": -0.444, "HSE06": -0.472}}, "transverse_magnetoresistance_at_100_T_nm_percent": {"r²SCAN": 0.027, "PBEsol": 0.027, "LAK": 0.027, "HSE06": 0.028}}, "structure_in_r²SCAN": {"conventional_cell": {"lengths_A": [4.1844, 4.1844, 17.5289], "angles_deg": [90.0, 90.0, 120.0]}, "primitive_vectors_A": [[4.1844, 0.0, 0.0], [-2.0922, 3.6238, 0.0], [0.0, 0.0, 17.5289]], "fractional_sites": [["Ca", 0.0, 0.0, 0.0], ["Ca", 0.0, 0.0, 0.5], ["Ca", 0.0, 0.0, 0.25], ["Ca", 0.0, 0.0, 0.75], ["Ga", 0.3333, 0.6667, 0.1517], ["Ga", 0.6667, 0.3333, 0.6517], ["Ga", 0.6667, 0.3333, 0.8483], ["Ga", 0.3333, 0.6667, 0.3483], ["Ge", 0.3333, 0.6667, 0.6112], ["Ge", 0.6667, 0.3333, 0.1112], ["Ge", 0.6667, 0.3333, 0.3888], ["Ge", 0.3333, 0.6667, 0.8888]]}, "notes_on_the_results": {"doubts": ["The mean Hall coefficient's sign depends on the scattering: r²SCAN's for equal paths is the opposite of that for equal times, and so may be wrong.", "In r²SCAN its bands' parts of the mean Hall coefficient for equal paths nearly cancel, so unequal scattering could change even its sign.", "In r²SCAN its ρλ differs 2.4-fold between directions, so a polycrystal's Hall coefficient can lie far from this mean."]}, "run_times": ["r²SCAN relaxation of the crystal, with a search for lower electronic states, in our DFT code (12 atoms): 156 s on 32 vCPUs (Intel Xeon).", "r²SCAN Fermi sheets at 295 K, with their orbits in a magnetic field, in our DFT code (12 atoms): 27 s on 16 vCPUs (AMD EPYC).", "r²SCAN Fermi sheets at 0 K, with their orbits in a magnetic field, in our DFT code, 2 runs (12 atoms): 18 to 22 s each on 16 vCPUs (AMD EPYC, Intel Xeon).", "PBEsol Fermi sheets at 295 K, with their orbits in a magnetic field, in our DFT code (12 atoms): 49 s on 16 vCPUs (Intel Xeon).", "LAK Fermi sheets at 295 K, with their orbits in a magnetic field, in our DFT code (12 atoms): 76 s on 16 vCPUs (Intel Xeon).", "LAK Fermi sheets at 0 K, with their orbits in a magnetic field, in our DFT code (12 atoms): 39 s on 16 vCPUs (Intel Xeon).", "HSE06 Fermi sheets at 295 K, with their orbits in a magnetic field, in our DFT code (12 atoms): 81 s on 16 vCPUs (Intel Xeon).", "HSE06 Fermi sheets at 0 K, with their orbits in a magnetic field, in our DFT code (12 atoms): 30 s on 16 vCPUs (AMD EPYC).", "r²SCAN with spin–orbit coupling Fermi sheets at 295 K, with their orbits in a magnetic field, in our DFT code, in which at least one calculation stopped for want of memory: 442 s on 16 vCPUs (Intel Xeon).", "r²SCAN with spin–orbit coupling Fermi sheets at 295 K, with their orbits in a magnetic field, in our DFT code (12 atoms): 123 s on 16 vCPUs (Intel Xeon).", "r²SCAN with spin–orbit coupling Fermi sheets at 0 K, with their orbits in a magnetic field, in our DFT code (12 atoms): 196 s on 16 vCPUs (Intel Xeon).", "r²SCAN with spin–orbit coupling Fermi sheets at 295 K, for the sum over their triangles, in our DFT code (12 atoms): 591 s on 16 vCPUs (Intel Xeon)."]}